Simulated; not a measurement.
{"fragment": "cyclo[C(O)CH2CHCHCHCH2CH2CH]", "formula": "C8H10O", "face": "Cu(111)", "about": "Part of a network of reactions for the thermal atomic layer deposition of Cu on itself. The slab was cut from the crystal at rev-vdW-DF2's lattice (a = 3.608 Å), and is 6.2 Å thick, with its lowest 50% of atoms held. In rev-vdW-DF2's tests of this slab with Cl, CO and an adatom, a finer k-mesh than the energies' moved an energy of adsorption by up to 0.02 eV (1.4%), a wider cell (where the site was the same) by 0.03 eV (2.2%), and more held layers by 0.04 eV (3.0%), where the percentages are of those energies' mean size.", "method": "Plane-wave PAW DFT. rev-vdW-DF2 made the structures and vibrations, from starts that learned potentials proposed, and r²SCAN+rVV10, optB88-vdW and RPBE are single points on those structures. optB88-vdW is close kin to rev-vdW-DF2, so their agreement shows little, and RPBE has no dispersion, so it binds large fragments too weakly. A star marks what is adsorbed. Each fragment is alone in its cell on a clean face, where a film that grows is crowded and rough. Energies are electronic, with no zero-point energy unless they say so. The slab is Cu64, with its lowest 32 atoms held, in a cell of 0.90 nm² by 22.5 Å, with a dipole correction. Its k-mesh is 2×2 shifted for structures and 4×4 shifted for energies, which are extrapolated from a Gaussian smearing of 0.2 eV. Each energy had a search for lower electronic states. rev-vdW-DF2's also tested for a magnet, and the other methods have spin only where it found one. Free molecules and solids were relaxed in rev-vdW-DF2 too, in cells and meshes of their own, and each method has one cutoff for them and the slab. Atoms count as bonded within 1.22 times the sum of their covalent radii plus 0.1 Å, and hollows of different stacking aren't told apart. Wavenumbers are with the slab held still, so by the reduced mass the stretch of a bond to one of its atoms is too low, by up to about half where that atom is much the lighter.", "search": "The learned potential PET-MAD relaxed 112 starts, which were made by docking it at random sites. It then tried 96 changes to the lowest. Another learned potential relaxed 144 more starts. DFT relaxed 3 of the proposed structures.", "known_errors": ["Against 9 binding energies of H, O and small molecules on Ru, Rh and Ir, derived from measurements, the mean absolute error was 0.33 eV (29% of the mean size) in rev-vdW-DF2, 0.49 (43%) in r²SCAN+rVV10, 0.33 (29%) in optB88-vdW and 0.29 (25%) in RPBE. In rev-vdW-DF2, all of them were too strong. RPBE's error is mostly that of NH₃ and two alkanes, which it binds too weakly or not at all. In rev-vdW-DF2, 7 differences between them of over 0.2 eV (0.61 on average) were 25% off, and 100% had the right sign. So rev-vdW-DF2 missed our pass mark (0.2 eV and 25%, with differences under 50% off and 85% right in sign). Trends between faces are barely tested. No measured case had a halogen, a precursor or a large ligand, or was on Mo or a compound.", "A random 75 early fragments were searched again, about three times as hard and from another seed. In rev-vdW-DF2 that found a state over 0.1 eV lower (3% of a mean formation energy) in 6 of them, by at most 0.8 eV. The larger ones among them had had about 50 to 65 starts on PET-MAD, where later ones have 112."], "first_starts_that_became_something_else_on_PET-MAD": {"[O][C]1[CH2][CH][CH]2[CH][CH2][CH2][CH]12*": 6, "[O][C]12[CH][CH2][CH2][CH]1[CH][CH][CH2]2*": 2, "[O][C]1[CH2][CH]2[CH][CH][CH2][CH2][CH]12*": 1, "[O][C]1[CH][CH2][CH2][CH]2[CH][CH]2[CH2]1*": 1, "others": 3}, "formation_energy_eV": {"reaction": "H2O(g) + 8 CH4(g) → cyclo[C(O)CH2CHCHCHCH2CH2CH]* + 12 H2(g)", "rev-vdW-DF2": 8.64, "r²SCAN+rVV10": 9.17, "optB88-vdW": 8.51, "RPBE": 11.89, "range": "3.38 eV, 35% of their mean size (0.66 eV without RPBE)", "signs": "agree"}, "in_rev-vdW-DF2": {"bonded": "O to 2 Cu; C to 1 Cu (×3)", "bonds_to_the_slab_Å": {"O1–Cu(s)": [2.08, 2.08], "C3–Cu(s)": [2.32], "C11–Cu(s)": [2.22], "C15–Cu(s)": [2.11]}, "own_bonds_Å": {"O1–C2": 1.32, "C2–C3": 1.39, "C3–C5": 1.51, "C5–C8": 1.52, "C8–C11": 1.51, "C11–C13": 1.4, "C13–C15": 1.44, "C2–C17": 1.51, "C15–C17": 1.52}, "bader_charge_e": -0.75, "bader_charges_e": {"O1": -1.12, "C2": 0.59, "C3": -0.13, "C5": 0.06, "C8": 0.05, "C11": -0.13, "C13": -0.09, "C15": -0.13, "C17": 0.04}, "work_function_eV": {"clean": 5.02, "with_it": 3.95}, "d_band_centre_of_the_bonded_atoms_when_clean_eV": -2.44, "largest_move_of_a_slab_atom_Å": 0.18, "wavenumbers_cm-1": "56 80 99 128 159 187 217 228 256 301 325 374 466 492 500 554 614 702 714 746 780 795 822 857 879 931 957 996 1005 1083 1133 1154 1177 1217 1237 1255 1274 1291 1313 1342 1354 1394 1398 1406 1434 1470 1480 2795 2874 2874 2891 2907 2930 2962 2981 2991 2992", "poses_and_their_eV_above_it_on_the_structures_mesh": [["O to 2 Cu; C to 1 Cu (×3)", 0.0], ["O to 1 Cu; C to 1 Cu (×4)", 0.31]], "structure_Å": "O1 0.00 0.00 1.63; C2 0.19 -1.16 2.24; C3 -0.80 -2.13 2.32; H4 -1.81 -1.77 2.09; C5 -0.72 -3.26 3.33; H6 -0.16 -2.89 4.22; H7 -1.74 -3.46 3.68; C8 -0.12 -4.59 2.91; H9 -0.13 -5.26 3.80; H10 -0.82 -5.08 2.20; C11 1.28 -4.67 2.34; H12 1.66 -5.71 2.38; C13 2.33 -3.75 2.23; H14 3.31 -4.25 2.11; C15 2.48 -2.31 2.23; H16 3.53 -2.04 2.44; C17 1.54 -1.34 2.91; H18 2.02 -0.35 2.92; H19 1.38 -1.64 3.96; Cu(s) -1.33 0.09 0.03; Cu(s) 1.30 0.13 0.01; Cu(s) -0.08 -2.27 0.13; Cu(s) 1.28 -4.44 0.14; Cu(s) 2.57 -2.12 0.13"}, "run_times": ["a search for a fragment's poses with the learned potential PET-MAD (83 atoms): 788 s on 16 vCPUs (AMD EPYC).", "relaxations with a learned potential, and not DFT (83 atoms): 30 s on one shared H100.", "rev-vdW-DF2 relaxation of a slab, 4 runs (64 to 83 atoms): 33 to 215 s each on 16 vCPUs (AMD EPYC).", "rev-vdW-DF2 single point on a slab, with a search for lower electronic states, 3 runs (64 to 83 atoms): 61 to 602 s each on 16 vCPUs (AMD EPYC, Intel Xeon).", "r²SCAN+rVV10 single point on a slab, with a search for lower electronic states, 2 runs (64 to 83 atoms): 156 to 222 s each on 16 vCPUs (AMD EPYC).", "optB88-vdW single point on a slab, with a search for lower electronic states, 2 runs (64 to 83 atoms): 51 to 83 s each on 16 vCPUs (AMD EPYC, Intel Xeon).", "RPBE single point on a slab, with a search for lower electronic states, 2 runs (64 to 83 atoms): 42 to 78 s each on 16 vCPUs (AMD EPYC).", "rev-vdW-DF2 force constants of an adsorbate by finite differences in the DFT code, 4 runs (83 atoms): 371 to 1,384 s each on 16 vCPUs (AMD EPYC, Intel Xeon)."]}